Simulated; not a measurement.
{"formula": "SrNiF5", "space_group": "P2_12_12_1", "property": "refractive index and optical absorption", "method": {"name": "r²SCAN+U by independent particles, moved to HSE06's gap, without excitons, local fields, phonons or spin–orbit coupling", "program": "dft", "known_error": "We have no test on magnets, and in our tests on 54 other crystals with direct gaps over 1.2 eV, it missed the refractive index measured below the gap by 3% on average."}, "notes": ["The onsets share the error of HSE06's gap. In our tests on 44 magnetic insulators of 3d metals, HSE06 missed the measured gap, mostly an edge of absorption, by 0.7 eV on average, and was usually too wide.", "The remaining notes are on the crystal's structure and ground state.", "In our tests on five chlorides and bromides, the gap in r²SCAN with a U was up to 1.5 eV too narrow. We have tested no fluoride, whose gap may be several eV too narrow.", "r²SCAN+U can choose the wrong magnetic order, or give one to a crystal that really has none."], "caution": "Some of these results are doubtful; see the notes after them.", "values": {"refractive_index_at_long_wavelengths": 1.66, "electronic_permittivity": 2.76, "refractive_index_at_589_nm": 1.71, "refractive_index_at_589_nm_by_polarisation": {"along a": 1.71, "along b": 1.68, "along c": 1.75}, "birefringence_at_long_wavelengths": 0.049, "birefringence_at_589_nm": 0.07, "abbe_number": 14, "onset_of_direct_absorption_at_1_per_μm_eV": 3.19, "onset_above_band_gap_eV": 0.11, "onset_of_direct_absorption_at_10_per_μm_eV": 3.36, "direct_absorption_at_589_nm_per_μm": 0, "efficiency_of_an_ideal_solar_cell_0.5_μm_thick_by_direct_absorption_percent": 2.9}, "structure": {"cell": {"a": 4.819, "b": 5.472, "c": 13.24}, "sites": [["Sr", "4a", 0.2572, 0.1391, 0.339], ["Ni", "4a", 0.1686, 0.8749, 0.5859], ["F", "4a", 0.0111, 0.1222, 0.5188], ["F", "4a", 0.1106, 0.3782, 0.8222], ["F", "4a", 0.0533, 0.1231, 0.9917], ["F", "4a", 0.1483, 0.8978, 0.1774], ["F", "4a", 0.1891, 0.3774, 0.1564]], "relaxed_in": "r²SCAN+U (U = 2.4 eV on Ni)", "starting_structure": "a guess, made by putting other elements into another crystal's structure, and relaxing or resizing it with learned potentials"}, "ground_state": {"method": "r²SCAN+U", "program": "dft", "energy_above_hull_meV_per_atom": 0, "magnetic_order": "ferromagnetic"}, "notes_on_the_results": {"notes": ["Every transition is moved up by 1.84 eV, which makes the least direct gap 3.09 eV, as in HSE06. That is also its band gap.", "The transition across r²SCAN+U's least direct gap, at Γ, is weak: its Kane energy 2|p|²/m is 0.01 eV, as a mean over polarisations (0.03 along a, 0.00 along b and 0.00 along c). No transition at that point up to 3.0 eV higher has a mean Kane energy of 1 eV.", "The polarisations' onsets lie close together: their spread, from where one reaches 1 per μm to where all do, is 0.07 eV.", "Up to 10 eV, the mean ε₂, smoothed by 0.1 eV, has 6 peaks, of which the lowest in energy and the most prominent are 1.4 at 3.5 eV, 1.3 at 5.8 eV, 2.8 at 6.7 eV and 1.4 at 8.3 eV.", "Sunlight (AM1.5G) offers 1.4 mA/cm² above the band gap of 3.09 eV, of which a film 500 nm thick on a mirror, with no reflection at its front, absorbs 1.2. With only the radiative loss of a perfect absorber with that gap, a film's efficiency would be 2.9%. That is as uncertain as the absorption near the edge.", "The shift exceeds the gap that it corrects, so the strength of the absorption near the edge is uncertain. Where that absorption is strong, the index is uncertain too, even at long wavelengths. In a magnet one shift for all transitions is crude, and those within an ion's own shell, which colour many such crystals, are missing."]}, "run_times": {"this_property": ["HSE06 single point with band energies (28 atoms, 30 k-points, bands at 7 k-points, spin-polarised): 2.0 min on 16 vCPUs (Intel Xeon).", "r²SCAN+U single point with independent-particle optics (28 atoms, 128 k-points, 246 bands, k·p interpolation between the k-points, spin-polarised): 4.0 min on 16 vCPUs (Intel Xeon).", "r²SCAN+U single point with independent-particle optics (28 atoms, 128 k-points, 1 k-point for the optics, 76 empty bands, spin-polarised): 1.7 min on 16 vCPUs (AMD EPYC).", "Together these used 2.1 vCPU-hours."]}}